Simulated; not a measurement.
{"formula": "Pd5Pt2Cu", "space_group": "Immm", "property": "optical response and colour of a metal", "method": {"name": "r²SCAN", "program": "dft", "known_error": "In our tests on 21 metals, its reflectance near 633 nm missed the measured one by 4 percentage points in the median, but by 19 to 28 in copper, TiN and AuAl₂, and in an earlier test by 38 in VN."}, "notes": ["The spectrum is that of independent particles, without local fields or spin–orbit coupling. The free electrons' damping isn't calculated, but taken as 0.1 eV. The transitions between bands are smeared by 0.1 eV, and their lifetimes, which would smooth peaks and dips, are left out.", "A reflectance is a flat surface's at normal incidence, and the colour is that of its mirror reflection in daylight. They and ε are means over polarisations. The film is free-standing and has that mean ε, and the sunlight is AM1.5G. The sphere is far smaller than the wavelength, and a value for a range is a mean over photon energy.", "The lowest plasmon is taken as the first energy at which ε₁ rises through zero with an ε₂ under 2, or under 5 if that zero is sharp."], "caution": "The crystal's structure or ground state is in some doubt; see the notes after the results.", "structure": {"cell": {"a": 5.493, "b": 5.502, "c": 7.74}, "sites": [["Pd", "2a", 0, 0, 0], ["Pd", "8k", 0.25, 0.25, 0.25], ["Pt", "2c", 0.5, 0.5, 0], ["Pt", "2d", 0.5, 0, 0.5], ["Cu", "2b", 0, 0.5, 0.5]], "relaxed_in": "r²SCAN", "starting_structure": "a guess, made by putting other elements into another crystal's structure, and relaxing or resizing it with learned potentials"}, "values": {"unscreened_plasma_energy_of_free_electrons_eV": 6.36, "least_unscreened_plasma_energy_over_polarisations_eV": 6.15, "polarisation_of_plasmon_and_onset": "none, as they are those of the mean ε", "lowest_plasmon_eV": null, "interband_onset_eV": null, "reflectance_percent": {"450 nm": 68, "550 nm": 74, "633 nm": 76, "650 nm": 76}, "permittivity_at_633_nm": {"ε1": -19, "ε2": 18}, "interband_ε2": {"0.5 eV": 115, "0.75 eV": 61, "1 eV": 42, "1.25 eV": 33, "1.5 eV": 24, "2 eV": 17, "3 eV": 9.2, "5 eV": 4.6}, "plasmonic_quality_−ε1/ε2_at_633_nm": 1.1, "colour_CIELAB": {"L*": 89, "a*": 0, "b*": 4, "C*": 4}, "sunlight_absorbed_by_an_opaque_piece_percent": 21, "daylight_through_a_10_nm_film_percent": 23, "width_of_hyperbolic_range_eV": 0.0, "absorption_of_a_small_sphere_in_water_um2_per_um3": {"400 to 700 nm": 14, "700 to 1350 nm": 2.3}, "mean_interband_ε2_from_800_to_2500_nm": 49}, "ground_state": {"method": "r²SCAN", "program": "dft", "energy_above_hull_meV_per_atom": 0, "magnetic_order": "none"}, "notes_on_the_results": {"notes": ["The free electrons' plasma energy is 6.36 eV (6.6 along a, 6.2 along b and 6.3 along c). The mean ε₁ first rises through zero at 7.73 eV, but with an ε₂ of 2.5 that is too damped to count as a plasmon. With such a loss a zero counts only if its width is under a fifth of its energy, and this one's width is 4.97 eV. The mean ε has no plasmon up to 24 eV.", "The mean ε₂ of the transitions between bands is already over 1 at 0.3 eV, the lowest energy that is looked at, so no onset is given.", "The absorption of a small sphere of it in water has no strong, clear peak between 0.5 and 5 eV, but rises to 109 μm² per μm³ by 5 eV. The sphere's plasmon needs ε₁ near −3.5 and a small ε₂.", "From 7.68 eV to 7.76 eV, ε₁ is negative for one polarisation and positive for another. But to count as hyperbolic it has to be larger in size than ε₂ in both, and no such range is 0.05 eV wide. Within that stretch it comes nearest at 7.72 eV, where ε is −0.04 + 2.5i along a, −0.04 + 2.5i along b and 0.04 + 2.4i along c.", "The remaining notes are on the crystal's structure and ground state.", "Learned potentials relaxed some other structures of this formula and put them higher, and DFT didn't calculate them, so one may still be lower."]}, "run_times": {"this_property": ["r²SCAN single point with independent-particle optics (8 atoms, 8×8×8 k-mesh, 72 empty bands, k·p interpolation between the k-points): 92 min on 4 vCPUs (AMD EPYC)."]}}